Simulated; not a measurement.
{"formula": "BaBiO3", "space_group": "C2/m", "property": "surface energy and band edges", "of": {"face": "(2 0 -1)", "termination": "half a plane of Bi, with O at 0.84 Å beneath it as cut"}, "method": {"name": "r²SCAN on a slab", "program": "dft", "known_error": "In our r²SCAN tests on ten faces, ionisation energies were 0.8 eV too low on average and up to 1.7 (MgO and ZnO), and seven faces' affinities 0.4 eV off on average and up to 1.2; the surface energy is untested."}, "notes": ["The band edges given are the crystal's own.", "The surface stress is rough: in our test on one face of a metal, it went from 0.8 to 1.9 N/m with the mesh and the thickness.", "The cut leaves half of one plane on each side, and a face that ends in a whole plane can have very different values.", "The cut breaks 18.2 Ba–O (2.70 to 3.32 Å) and 9.1 Bi–O (2.13 Å) bonds per nm², for the two new faces together.", "The slab is bare and stoichiometric. A learned potential (PET-OMat) chose its cut and starting positions, from which r²SCAN relaxed it, with its middle held. A reconstruction may have been missed.", "The values leave out spin–orbit coupling."], "caution": "Some of these results are doubtful; see the notes after them.", "structure": {"cell": {"a": 10.641, "b": 6.15, "c": 6.207, "beta": 125.33}, "sites": [["Ba", "4i", 0.2489, 0, 0.7425], ["Bi", "2a", 0, 0, 0], ["Bi", "2d", 0, 0.5, 0.5], ["O", "4i", 0.2606, 0, 0.1886], ["O", "8j", 0.0396, 0.2577, 0.3011]], "relaxed_in": "r²SCAN", "starting_structure": "a measured one from the Crystallography Open Database", "slab": {"atoms": 80, "thickness_A": 20.1, "surface_cell": {"a": 6.15, "b": 10.7, "gamma": 90.0}}}, "values": {"surface_energy_J_per_m2": 0.82, "ionisation_energy_eV": 3.34, "electron_affinity_eV": 3.05, "work_function_eV": 3.14, "gap_at_face_eV": 0.0, "tensile_surface_stress_averaged_over_directions_N_per_m": 0.7, "outer_atoms_move_out_from_slab_middle_A": {"Bi": -0.21}}, "ground_state": {"method": "r²SCAN", "program": "dft", "energy_above_hull_meV_per_atom": 0, "magnetic_order": "none"}, "notes_on_the_results": {"notes": ["The surface energy isn't converged with thickness: a thinner slab gives 0.72 J/m².", "The face has states of its own at the Fermi level. Moments or a larger reconstruction could open a gap and lower the energy.", "A calculation of the band edges in HSE06 failed.", "The surface stress isn't converged with thickness: a thinner slab gives 1.2 N/m.", "Another cut of this face gives 0.72 J/m².", "The remaining notes are on the crystal's structure and ground state.", "In r²SCAN, a gap as narrow as this crystal's is often half the real one, or less."]}, "run_times": {"this_property": ["The learned potential PET-OMat, first guess at the structure, which DFT may not use (10 atoms): 10 s on 4 vCPUs (AMD EPYC).", "The learned potential PET-OMat, screening and relaxations of candidate slabs, 3 runs (at most 128 atoms): from 87 s (1 face) to 4.3 min (12 faces) on 16 vCPUs, summing to 7.8 min.", "r²SCAN relaxation in a fixed cell, 11 runs (cell with vacuum): from 4.3 min (40 atoms, 12 k-points, 9 steps) to 53 min (80 atoms, 12 k-points, 24 steps) on 16 vCPUs, summing to 2.7 h.", "r²SCAN single point, 18 runs: from 7 s (20 atoms, 105 k-points) to 5.9 min (80 atoms, 15 k-points, cell with vacuum) on 16 vCPUs, summing to 26 min.", "r²SCAN single point (10 atoms, 220 k-points): 50 s on 4 vCPUs (Intel Xeon).", "r²SCAN single point with band energies, 4 runs (cell with vacuum): from 4.0 min (60 atoms, 20 k-points, bands at 20 k-points) to 6.5 min (80 atoms, 15 k-points, bands at 17 k-points) on 16 vCPUs, summing to 21 min.", "r²SCAN single point with band energies, 2 runs (10 atoms, bands at 1 k-point): 21 s (105 k-points) and 23 s (5×5×5 k-mesh) on 4 vCPUs (Intel Xeon).", "HSE06 single point with band energies (10 atoms, 105 k-points, bands at 7 k-points): 2.0 min on 16 vCPUs (Intel Xeon).", "HSE06 single point, 3 runs (6 k-points, cell with vacuum): from 9.0 min (40 atoms) to 2.8 h (60 atoms) on 16 vCPUs, summing to 5.4 h.", "HSE06 single point, unfinished (60 atoms, 8 k-points, cell with vacuum): 5.0 h on 16 vCPUs (Intel Xeon).", "Together these used 225 vCPU-hours.", "These runs were for 5 cuts of its faces together."]}}